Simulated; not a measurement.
{"formula": "LiBa3OsO6", "space_group": "R-3c", "property": "magnetic ordering temperature, exchange couplings and magnons", "method": {"name": "r²SCAN linear response, with a classical Monte Carlo", "program": "The DFT code and UppASD 6.0.2", "known_error": "On insulators it came within a fifth of the measured ordering temperature for 10 of 16 in our first test, but within a quarter for only 3 of 11 in a second, where it gave 0.5 to 5 times the measured one."}, "notes": ["The spins are turned slightly, with all the electrons free to relax, and the energy is mapped on E = −Σ J e·e over pairs of unit vectors, so a positive J favours parallel spins.", "The magnons are from linear spin-wave theory without anisotropy.", "The response is on a k-mesh of 54 points, with 232 empty bands and a smearing of 0.05 eV.", "Moments on 4d and 5d elements, here Os, often shrink when they're turned far, which this model leaves out. Of the insulators on which we first tested this response against measurement, only one had such spins.", "The Curie–Weiss temperature is much rougher than an ordering temperature, and can have the wrong sign where couplings compete.", "A coupling's neighbours are the number of such pairs that an atom of its first site has, on average.", "With the same couplings, quantum spins S would have mean-field and Curie–Weiss temperatures (S + 1)/S times as large as these classical ones.", "The values leave out spin–orbit coupling.", "The remaining notes are on the crystal's structure and ground state.", "With spin–orbit coupling a gap in r²SCAN is usually too narrow, so it needn't be nearer the real one than the gap without.", "The magnetic orders were compared without spin–orbit coupling, which is strong on Os, and can change which is lowest.", "r²SCAN can choose the wrong magnetic order, or give one to a crystal that really has none."], "caution": "The crystal's structure or ground state is in some doubt; see the notes after the results.", "structure": {"cell": {"a": 10.186, "c": 11.483}, "sites": [["Li", "6a", 0, 0, 0.25], ["Ba", "18e", 0.3552, 0, 0.25], ["Os", "6b", 0, 0, 0], ["O", "36f", 0.0168, 0.1636, 0.3961]], "relaxed_in": "r²SCAN", "starting_structure": "a guess, made by putting other elements into another crystal's structure, and relaxing or resizing it with learned potentials"}, "values": {"neel_temperature_K": 70, "mean_field_temperature_K": 111, "curie_weiss_temperature_K": -109, "model_keeps_the_order": true, "magnon_bandwidth_meV": 20, "fastest_magnon_speed_km_per_s": 15, "slowest_magnon_speed_km_per_s": 6.8, "mean_spins_with_what_they_induce_μB": {"Os": 2.91}, "chief_couplings": [{"pair": "Os–Os", "distance_Å": 5.74, "neighbours": 2, "spins": "opposed", "J_meV": -10.0}, {"pair": "Os–Os", "distance_Å": 6.18, "neighbours": 6, "spins": "opposed", "J_meV": -1.4}, {"pair": "Os–Os", "distance_Å": 7.02, "neighbours": 6, "spins": "parallel", "J_meV": 0.02}]}, "ground_state": {"method": "r²SCAN", "program": "dft", "energy_above_hull_meV_per_atom": 0, "magnetic_order": "antiferromagnetic"}, "notes_on_the_results": {"notes": ["In this calculation it is an insulator. The moment on O (0.11 μB) counts as induced, and not as a spin.", "All of one atom's couplings add up to: Os +28.7 meV. In such a sum each counts as positive where it favours this order. The model fades them out between 7 and 14 Å, and each sum is of the faded ones, though the chief couplings are given whole. In the model, parallel spins lie 28 meV per spin above this order, with the structure held.", "In the model this order is stable against every small turn, so no spiral, canting or other order lies lower.", "The remaining notes are on the crystal's structure and ground state.", "Without a U, the gap in r²SCAN of a compound with moments on an open d shell can be several times too narrow."]}, "run_times": {"this_property": ["r²SCAN single point (22 atoms, 54 k-points, spin-polarised, light settings): 7 s on 16 vCPUs (Intel Xeon).", "r²SCAN single point with exchange couplings (22 atoms, 54 k-points, spin-polarised): 2.6 min on 16 vCPUs (Intel Xeon).", "UppASD, classical Heisenberg Monte Carlo temperature scan with the model's ground state and spin waves (2 spins and 58 couplings per cell, supercells of some thousands of spins): 24 s on 16 vCPUs (AMD EPYC).", "Together these used 49 vCPU-minutes."]}}